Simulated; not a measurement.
{"formula": "MnPaF6", "space_group": "R-3", "property": "refractive index and optical absorption", "method": {"name": "r²SCAN+U by independent particles, moved to HSE06's gap, without excitons, local fields, phonons or spin–orbit coupling", "program": "dft", "known_error": "We have no test on magnets, and in our tests on 54 other crystals with direct gaps over 1.2 eV, it missed the refractive index measured below the gap by 3% on average."}, "notes": ["Spin–orbit coupling, which is left out, splits a partly filled f shell, and may change the gap and this spectrum markedly.", "The onsets share the error of HSE06's gap. We have no test on such magnets, and in our tests on four magnetic dioxides of actinides HSE06 missed the measured gap by 0.3 eV on average.", "Coordinates of k are in the reciprocal axes of the conventional cell.", "The remaining notes are on the crystal's structure and ground state.", "Few compounds of Pa have been made, so a missing competing phase is likelier than usual.", "A partly filled 5f shell has several states in r²SCAN, and a calculation can end in one that is up to 0.1 eV per atom above the lowest, with another gap and another ranking of the magnetic orders.", "r²SCAN puts the filled 5f levels of protactinium too high and the empty ones too low, so the real gap may be much wider than r²SCAN's, as it was by 1.5 to 2 eV in our tests of three dioxides.", "With spin–orbit coupling a gap in r²SCAN+U is usually too narrow, so it needn't be nearer the real one than the gap without.", "r²SCAN+U can choose the wrong magnetic order, or give one to a crystal that really has none."], "caution": "Some of these results are doubtful; see the notes after them.", "values": {"refractive_index_at_long_wavelengths": 1.44, "electronic_permittivity": 2.07, "refractive_index_at_589_nm": 1.45, "birefringence_at_long_wavelengths": 0.001, "birefringence_at_589_nm": 0.001, "abbe_number": 58, "onset_of_direct_absorption_at_1_per_μm_eV": 5.71, "onset_above_band_gap_eV": 2.15, "onset_of_direct_absorption_at_10_per_μm_eV": 5.83, "direct_absorption_at_589_nm_per_μm": 0, "efficiency_of_an_ideal_solar_cell_0.5_μm_thick_by_direct_absorption_percent": 0.0}, "structure": {"cell": {"a": 5.943, "c": 14.955}, "sites": [["Mn", "3a", 0, 0, 0], ["Pa", "3b", 0, 0, 0.5], ["F", "18f", 0.0079, 0.438, 0.7483]], "relaxed_in": "r²SCAN+U (U = 1.7 eV on Mn)", "starting_structure": "a calculated one from the Alexandria database"}, "ground_state": {"method": "r²SCAN+U", "program": "dft", "energy_above_hull_meV_per_atom": 32, "magnetic_order": "ferromagnetic"}, "notes_on_the_results": {"notes": ["Every transition is moved up by 1.81 eV, which makes the least direct gap 3.57 eV, as in HSE06. That is also its band gap, to within 0.02 eV.", "The transition across r²SCAN+U's least direct gap, at the zone-boundary point k = (0, 0, 1.5), is forbidden or nearly so: its Kane energy 2|p|²/m is under 0.01 eV. No transition at that point up to 3.0 eV higher has a mean Kane energy of 1 eV.", "Direct absorption that is under 1 per μm, but can still matter in a thick piece, begins at the least direct gap of 3.57 eV.", "The polarisations' onsets lie close together: their spread, from where one reaches 1 per μm to where all do, is 0.01 eV.", "Up to 11 eV, the mean ε₂, smoothed by 0.1 eV, has 6 peaks, of which the lowest in energy and the most prominent are 0.93 at 6.0 eV, 1.4 at 6.4 eV, 0.44 at 7.6 eV and 1.5 at 9.8 eV.", "The shift exceeds the gap that it corrects, so the strength of the absorption near the edge is uncertain. Where that absorption is strong, the index is uncertain too, even at long wavelengths. In a magnet one shift for all transitions is crude, and those within an ion's own shell, which colour many such crystals, are missing. With Pa, spin–orbit coupling could lower the edge by anything from almost nothing to about 1.2 eV, and no value from this spectrum is corrected for that. If p, d or f levels of Pa form a band edge, spin–orbit coupling mixes them, which can brighten a weak or forbidden transition, though not one that parity forbids. r²SCAN+U misplaces the f levels of Pa, so the transitions from or to them are unreliable.", "The remaining notes are on the crystal's structure and ground state.", "The ground state's moments on protactinium are the spins alone, without the orbital moments that spin–orbit coupling brings. The real moments on protactinium, and their order, may be quite different, or they may vanish."]}, "run_times": {"this_property": ["HSE06 single point, 2 runs (8 atoms, 4×4×4 k-mesh, spin-polarised): 30 to 66 s each on 16 vCPUs.", "PBEsol+U single point, 2 runs (8 atoms, 16 k-points, spin-polarised): 5 to 8 s each on 4 vCPUs (Intel Xeon).", "PBEsol+U search for the lowest filling of the orbitals (8 atoms, 16 k-points, spin-polarised, light settings): 32 s on 4 vCPUs (Intel Xeon).", "r²SCAN+U single point with independent-particle optics, 2 runs (8 atoms, 320 k-points, spin-polarised): 88 s (1 k-point for the optics, 31 empty bands) and 15 min (48 empty bands, k·p interpolation between the k-points) on 4 vCPUs (Intel Xeon).", "Together these used 96 vCPU-minutes."]}}